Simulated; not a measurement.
{"formula": "BaS", "space_group": "Fm-3m", "property": "relaxed structure and ground state", "method": {"name": "LAK", "program": "VASP 6.6.1", "in_general": "The crystal is relaxed with density functional theory in VASP, a plane-wave PAW code, using LAK, a meta-GGA functional, with spin. DFT starts from a learned potential's guess (PET-MAD or PET-OMat) where that lies near the starting structure, and from the starting structure too where the guess goes far. A few collinear magnetic orders are tried wherever a moment survives, and the relaxation keeps the starting symmetry unless such an order lowers it. All this is at 0 K, for perfectly ordered crystals, without zero-point energy, spin–orbit coupling, a Hubbard U or long-range dispersion forces. VASP gives the energies, forces and stresses, and our own optimiser moves the atoms and the cell, with the stress corrected for the finite cutoff."}, "values": {"volume_Å3_per_atom": 33.94, "density_g_per_cm3": 4.14, "formation_energy_eV_per_atom": -2.427, "band_gap_eV": 2.75, "least_direct_gap_eV": 2.87, "magnetic_order": "none"}, "structure": {"cell": {"a": 6.476}, "sites": [["Ba", "4a", 0, 0, 0], ["S", "4b", 0.5, 0.5, 0.5]], "relaxed_in": "LAK", "starting_structure": "a measured one from the Crystallography Open Database", "before_relaxation": {"space_group": "Fm-3m", "cell": {"a": 6.388}, "sites": [["Ba", "4a", 0, 0, 0], ["S", "4b", 0.5, 0.5, 0.5]]}}, "measured": ["Measured at an unlisted temperature: a = 6.388 Å (Wyckoff, Crystal Structures, volume 1, 1963; COD 9008600). The relaxed volume is 4.2% larger."], "notes_on_the_results": {"notes": ["Relaxed BaS: space group Fm-3m, 2 atoms in the primitive cell, 33.94 Å³ per atom, 4.14 g/cm³", "Neighbours: Ba has 6 S at 3.24 Å [BaS₆ octahedron]. S has 6 Ba at 3.24 Å.", "Formation energy: −2.427 eV per atom, from bcc Ba (space group Im-3m) and orthorhombic S₈ (space group Fddd).", "Magnetism: no moments survive from a start with parallel spins.", "Band gap (LAK): 2.75 eV, indirect, from Γ to X. The least direct gap is 2.87 eV, at X."]}, "run_times": {"this_calculation": ["VASP, LAK single point, 2 runs (2 atoms): 29 s (4×4×4 k-mesh, spin-polarised, light settings) and 29 s (7×7×7 k-mesh) on 4 vCPUs (AMD EPYC).", "The learned potential PET-OMat, finite-difference Hessian to precondition DFT's relaxation (2 atoms): 12 s on 4 vCPUs (AMD EPYC).", "VASP, LAK relaxation (2 atoms, 4×4×4 k-mesh, 3 steps): 42 s on 4 vCPUs (AMD EPYC).", "VASP, LAK single point with band energies (2 atoms, 5×5×5 k-mesh, bands at 66 k-points): 77 s on 4 vCPUs (AMD EPYC).", "Together these used 13 vCPU-minutes."]}}